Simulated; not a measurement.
{"material": "amorphous Sb₃₃Ge₃₁Se₃₆", "family": "infrared chalcogenide glasses", "design": {"base": "Ge", "second": "Se", "second_percent": 36, "third": "Sb", "third_percent": 33, "fourth": null, "fourth_percent": 0}, "nominal_atomic_percent": {"Ge": 31.0, "Sb": 33.0, "Se": 36.0}, "method": "One cell of this glass, which learned potentials quenched from the melt and DFT then relaxed. One cell's values scatter about the glass's. The melts were cooled under a load, which was chosen to bring six trial glasses near their measured densities. So fast a quench leaves more disorder than a real glass has, and the composition may really crystallise or unmix. VASP then calculated the cells in r²SCAN+rVV10 at one k-point, without spin. A cell counts as relaxed if no force is over 0.15 eV/Å. A learned potential proposes how the ions follow a strain or a field, and directions in which it slides are pinned. That can leave one cell's modulus a fifth too high. The moduli are Voigt's averages, an upper bound. Neighbours are counted within 0.4 Å of the sum of their covalent radii but not across four-membered rings, and their means are over the atoms. The mean bond length averages each kind of bond's median. The formation energy is from the elements' crystals and molecules, whose runs had their own cutoff and k-meshes, with no correction. The electrons' responses are plain r²SCAN's. The spectrum is of independent electrons on a finer mesh, with the empty bands raised by HSE06's shift. Tauc's line is fitted where α is 100,000 to 400,000 per cm. The index is at 1550 nm, from that spectrum alone. The index leaves out the defects' absorption, below the Tauc gap or under 0.25 eV in r²SCAN. A nearly gapless cell's index can be a fifth from the others'.", "check_against_measurements": {"summary": "Against measurements on chalcogenide films and glasses, this method's mean error, and its root-mean-square error in a change, were: density 3% low and 4% (32 cases, and 1 with no value); Young's modulus 14% low and 20% (32 cases); index 7% high and 11% (18 cases); dielectric constant κ 4% high and 24% (8 cases, and 2 with no value); Tauc gap 22% low and 29% (27 cases). Over amorphous materials of all sorts, they were 1% high and 2% for 50 bond lengths, and 1% high and 13% for 53 coordination numbers. Between like materials the Tauc gap did no better than predicting no change. There were too few cases to judge dielectric constant κ. No formation energy or thermal conductivity was compared.", "properties": {"density": {"bar": "met", "least_change_taken_as_resolved": "10%"}, "Young's modulus": {"bar": "missed, with an error in a change of 20%, against a bar of 13% and 44% for predicting no change", "least_change_taken_as_resolved": "22%"}, "refractive index": {"bar": "missed, with an error in a change of 11%, against a bar of 3.5% and 22% for predicting no change", "least_change_taken_as_resolved": "13%"}, "mean bond length": {"bar": "missed, with an error in a change of 2.7% among films, against a bar of 2% and 22% for predicting no change", "least_change_taken_as_resolved": "4%"}, "mean coordination number": {"bar": "missed, with an error in a change of 13% (15% among films), against a bar of 10% and 69% for predicting no change", "least_change_taken_as_resolved": "17%"}}, "failed": {"Tauc gap, between like materials": "an error in a change of 29%, against a bar of 9% and 24% for predicting no change"}}, "doubts": ["Its gap in r²SCAN is under 0.25 eV on the spectrum's finer mesh, and defect levels often inflate such a cell's ε∞, which here is 17.7."], "atoms_in_the_cell": {"Ge": 32, "Sb": 34, "Se": 37}, "density_g_per_cm3": 5.298, "youngs_modulus_gpa": 31.241, "mean_coordination": 3.01, "mean_bond_length_angstrom": 2.613, "formation_energy_ev_per_atom": -0.042, "refractive_index": 4.442, "tauc_gap_ev": 0.473, "bulk_modulus_gpa": 22.616, "shear_modulus_gpa": 12.302, "electronic_dielectric_constant": 17.74, "hse06_gap_between_levels_at_gamma_ev": 0.657, "failures": [], "structure_from_the_learned_potential": {"cubic_cell_side_angstrom": 14.245, "positions_angstrom": {"Ge": [[2.496, 5.027, 10.579], [0.695, 0.515, 6.238], [11.554, 1.717, 11.371], [7.445, 4.677, 11.254], [10.006, 13.025, 10.333], [12.233, 5.548, 3.85], [10.997, 9.94, 1.575], [11.89, 12.124, 5.778], [13.315, 6.417, 11.154], [6.207, 1.635, 7.557], [0.698, 7.697, 13.899], [11.085, 3.668, 12.936], [1.362, 11.105, 6.785], [6.478, 13.443, 4.172], [3.732, 3.321, 12.036], [10.287, 12.078, 12.675], [5.368, 12.27, 2.211], [1.531, 8.059, 8.955], [6.035, 12.625, 10.429], [2.251, 10.834, 1.094], [7.418, 7.003, 8.384], [5.544, 0.815, 9.799], [7.356, 3.745, 7.751], [2.956, 8.129, 6.987], [0.571, 10.341, 9.032], [11.946, 9.957, 7.009], [8.903, 11.303, 1.747], [12.395, 4.056, 0.79], [10.89, 7.792, 0.071], [10.425, 13.695, 4.271], [5.051, 9.343, 7.52], [9.149, 9.573, 10.008]], "Sb": [[6.633, 9.997, 1.624], [1.648, 4.811, 0.889], [0.096, 0.031, 8.898], [3.662, 12.374, 7.552], [4.057, 2.345, 6.175], [1.654, 4.293, 8.054], [13.067, 1.852, 4.854], [5.007, 0.287, 0.819], [4.844, 3.196, 3.524], [8.928, 2.011, 4.826], [1.454, 9.103, 5.045], [12.913, 11.956, 12.851], [11.646, 13.616, 8.076], [12.868, 11.815, 1.502], [3.138, 14.177, 5.069], [10.077, 5.882, 5.697], [2.91, 1.32, 2.504], [4.018, 7.106, 0.302], [3.467, 13.389, 12.941], [2.86, 5.322, 3.705], [7.565, 5.313, 1.062], [6.55, 10.119, 13.035], [13.213, 7.825, 5.944], [9.081, 13.596, 0.338], [4.148, 10.574, 9.967], [1.99, 1.333, 11.771], [13.14, 2.638, 9.331], [10.019, 6.502, 8.499], [3.755, 5.685, 6.581], [9.194, 8.478, 4.707], [7.516, 4.605, 5.235], [11.277, 2.099, 7.169], [13.822, 6.321, 8.486], [9.423, 3.854, 9.406]], "Se": [[0.124, 2.73, 1.154], [12.432, 10.339, 9.354], [5.872, 5.227, 8.993], [8.769, 3.566, 13.599], [2.998, 7.381, 10.768], [6.562, 7.784, 6.313], [9.571, 9.716, 7.024], [1.673, 11.614, 10.681], [6.743, 12.723, 12.737], [3.179, 1.06, 9.446], [9.274, 9.854, 12.62], [9.284, 0.967, 10.929], [11.0, 3.681, 2.663], [14.042, 4.249, 5.073], [11.555, 9.305, 3.862], [0.021, 12.578, 5.29], [4.584, 7.172, 2.825], [8.613, 11.985, 4.071], [8.039, 0.398, 6.73], [7.398, 1.126, 2.879], [1.428, 12.89, 0.213], [9.253, 7.053, 1.849], [11.087, 5.738, 11.744], [3.351, 11.253, 3.122], [13.506, 8.593, 12.153], [8.107, 11.964, 9.246], [3.978, 3.755, 0.165], [11.241, 14.03, 1.935], [5.273, 11.164, 5.984], [0.531, 4.717, 12.064], [12.783, 0.366, 12.954], [13.017, 6.432, 1.047], [6.991, 8.433, 10.208], [6.417, 6.831, 13.482], [6.022, 2.502, 11.589], [3.551, 9.688, 13.685], [0.374, 9.437, 1.504]]}}, "structure_relaxed_by_dft": {"cubic_cell_side_angstrom": 14.329, "positions_angstrom": {"Ge": [[2.514, 5.066, 10.607], [0.703, 0.478, 6.13], [11.667, 1.662, 11.412], [7.521, 4.586, 11.356], [10.15, 12.859, 10.395], [12.331, 5.55, 3.775], [10.923, 10.107, 1.586], [12.055, 12.234, 5.801], [13.536, 6.559, 11.396], [6.238, 1.679, 7.595], [1.236, 8.184, 14.119], [11.187, 3.664, 12.936], [1.39, 11.125, 6.769], [6.506, 13.545, 4.313], [3.849, 3.38, 12.054], [10.028, 12.239, 12.842], [5.376, 12.445, 2.275], [1.586, 8.123, 8.949], [6.026, 12.718, 10.488], [2.155, 11.086, 1.213], [7.41, 7.009, 8.452], [5.515, 0.793, 9.806], [7.424, 3.768, 7.891], [3.054, 8.197, 7.007], [0.612, 10.406, 9.054], [12.109, 9.996, 6.959], [8.808, 11.408, 1.789], [12.359, 3.818, 0.819], [10.851, 8.25, 14.132], [10.394, 13.651, 4.368], [5.156, 9.414, 7.603], [9.105, 9.665, 10.022]], "Sb": [[6.529, 10.098, 1.683], [1.254, 4.938, 0.838], [14.314, 14.205, 8.717], [3.643, 12.485, 7.498], [4.008, 2.402, 6.299], [1.517, 4.447, 8.006], [13.188, 1.856, 4.716], [5.024, 0.336, 0.821], [4.672, 3.325, 3.624], [9.045, 1.99, 4.972], [1.548, 9.102, 5.042], [12.718, 12.055, 13.019], [11.602, 13.887, 7.914], [12.81, 11.968, 1.573], [3.169, 0.021, 5.011], [10.257, 5.84, 5.837], [2.891, 1.389, 2.44], [4.28, 6.643, 0.023], [3.32, 13.496, 13.154], [2.705, 5.485, 3.762], [7.958, 5.215, 1.049], [6.449, 10.089, 13.174], [13.414, 7.849, 5.914], [8.945, 13.759, 0.529], [4.123, 10.8, 9.958], [2.036, 1.428, 11.914], [13.401, 2.55, 9.401], [10.018, 6.502, 8.64], [3.792, 5.703, 6.535], [9.317, 8.408, 4.759], [7.694, 4.589, 5.358], [11.579, 2.367, 7.057], [13.854, 6.499, 8.495], [9.531, 3.818, 9.502]], "Se": [[0.078, 2.598, 1.125], [12.573, 10.232, 9.346], [5.881, 5.232, 9.116], [8.853, 3.417, 13.568], [3.046, 7.405, 10.779], [6.622, 7.797, 6.349], [9.71, 9.723, 7.04], [1.679, 11.729, 10.728], [6.607, 12.697, 12.828], [3.128, 1.012, 9.576], [9.139, 9.869, 12.744], [9.445, 0.816, 10.96], [10.954, 3.606, 2.713], [14.22, 4.239, 4.916], [11.611, 9.19, 3.726], [0.103, 12.583, 5.186], [4.615, 6.97, 2.568], [8.573, 11.95, 4.152], [8.082, 0.38, 6.831], [7.444, 1.165, 3.03], [1.325, 13.2, 0.47], [9.655, 7.028, 1.639], [11.212, 5.847, 12.005], [3.355, 11.425, 3.207], [13.872, 8.748, 12.449], [8.055, 12.012, 9.325], [4.268, 3.948, 0.028], [11.145, 14.133, 1.994], [5.407, 11.274, 6.08], [0.718, 4.819, 12.357], [12.783, 0.392, 13.134], [13.232, 6.084, 1.121], [6.953, 8.496, 10.233], [6.787, 6.834, 13.66], [6.072, 2.375, 11.611], [3.214, 9.868, 13.791], [0.318, 9.647, 1.64]]}}, "run_times": ["melt and quench on a learned NEP in LAMMPS, and an anneal on PET-MAD-S 1.6, 6 runs (97 to 103 atoms): 792 to 976 s each on 4 vCPUs (AMD EPYC, Intel Xeon).", "r²SCAN+rVV10 relaxation in VASP, 6 runs (97 to 103 atoms): 463 to 901 s each on 16 vCPUs (AMD EPYC, Intel Xeon).", "r²SCAN response to a field in VASP, with no result, 3 runs: 62 to 9,658 s each on 16 vCPUs (AMD EPYC).", "r²SCAN+rVV10 elastic constants in VASP, 6 runs (97 to 103 atoms): 694 to 1,310 s each on 16 vCPUs (AMD EPYC).", "HSE06 levels in VASP, 4 runs (97 to 103 atoms): 150 to 316 s each on 16 vCPUs (AMD EPYC, Intel Xeon).", "r²SCAN optical spectrum in VASP, 4 runs (97 to 103 atoms): 367 to 705 s each on 16 vCPUs (AMD EPYC, Intel Xeon).", "r²SCAN response to a field in VASP (103 atoms): 2,092 s on 16 vCPUs (Intel Xeon).", "r²SCAN+rVV10 force constants in VASP (103 atoms): 703 s on 16 vCPUs (AMD EPYC)."]}